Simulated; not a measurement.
{"formula": "Fr2LiAlAs2", "space_group": "Ibam", "property": "electric field gradients and quadrupole couplings", "method": {"name": "r²SCAN+rVV10", "program": "dft", "known_error": "In our tests on 74 crystals, 83 quadrupole couplings of various elements lay typically 10% from the measured ones, and within 25% four times in five, though small ones can be far off."}, "notes": ["The gradients are for atoms at rest. Vzz is the tensor's principal value of largest size. A coupling is the size of eQVzz/h, for the isotope's tabulated quadrupole moment Q (Stone, IAEA, INDC(NDS)-0833, 2021).", "We haven't compared a gradient at Fr with measurement, so the known error doesn't cover it.", "The values leave out spin–orbit coupling.", "The remaining notes are on the crystal's structure and ground state.", "Nearly all the compounds of Fr from which the hull is built are copies of like elements' compounds, so a missing competing phase is likelier than usual.", "The gap in r²SCAN+rVV10 is typically 20 to 30% too narrow, by our tests."], "caution": "Some of these results are doubtful; see the notes after them.", "values": {"sites": {"Fr": {"Vzz_1e21_V_per_m2": -5.12, "asymmetry": 0.87}, "Li": {"Vzz_1e21_V_per_m2": 0.127, "asymmetry": 0.1, "isotope": "7Li", "quadrupole_coupling_size_MHz": 0.123, "highest_NQR_line_MHz": 0.062}, "Al": {"Vzz_1e21_V_per_m2": -0.2, "asymmetry": 0.85, "isotope": "27Al", "quadrupole_coupling_size_MHz": 0.718, "highest_NQR_line_MHz": 0.194}, "As": {"Vzz_1e21_V_per_m2": -5.86, "asymmetry": 0.19, "Vzz_axis": "at 85° to its shortest bond (to Al)", "isotope": "75As", "quadrupole_coupling_size_MHz": 44.1, "highest_NQR_line_MHz": 22.2}}}, "structure": {"cell": {"a": 6.463, "b": 17.416, "c": 6.371}, "sites": [["Fr", "8j", 0.2269, 0.1731, 0], ["Li", "4a", 0, 0, 0.25], ["Al", "4b", 0.5, 0, 0.25], ["As", "8j", 0.2211, 0.4235, 0]], "relaxed_in": "r²SCAN+rVV10", "starting_structure": "a guess, made by putting other elements into another crystal's structure, with its cell estimated from like compounds, by learned potentials and a fit to DFT's volumes"}, "ground_state": {"method": "r²SCAN+rVV10", "program": "dft", "energy_above_hull_meV_per_atom": 0, "magnetic_order": "none"}, "notes_on_the_results": {"notes": ["By Löwdin's projections, As's p orbital along the axis of Vzz holds 1.63 electrons, and the two across it 1.40 each on average. These counts move charge from anions to cations, so they compare only between sites with like neighbours, and to about 0.03 electron. In our tests such counts followed large changes of a gradient, but not always those of about 10%.", "Where the asymmetry is near 1, Vzz's sign and axis say little."]}, "run_times": {"this_property": ["r²SCAN+rVV10 single point with electric field gradients (12 atoms, 120 k-points): 56 s on 4 vCPUs (Intel Xeon).", "r²SCAN+rVV10 single point (12 atoms, 120 k-points): 74 s on 4 vCPUs (Intel Xeon).", "Together these used 8.7 vCPU-minutes."]}}